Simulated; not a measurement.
{"formula": "Pd", "space_group": "Fm-3m", "property": "electron–phonon coupling and superconductivity", "method": {"name": "An attempt at harmonic phonons and their coupling to the electrons by linear response in r²SCAN, without spin–orbit coupling, and then at the isotropic Eliashberg equations, with an assumed μ* of 0.13, the conventional value (arXiv:cond-mat/9604124), which we take at the phonons' root mean square energy", "program": "dft", "known_error": "In our tests on 39 superconductors it gave 0.3 to 5.5 times the measured transition temperature, and typically 1.3 times, on 20 its λ was typically 1.5 times the value inferred from experiment, and a few metals that hardly superconduct, or don't, got transitions of up to 12 K."}, "notes": ["Spin fluctuations are left out, and if they are strong here they would lower the transition, or remove it."], "caution": "Some of these results are doubtful; see the notes after them.", "structure": {"cell": {"a": 3.912}, "sites": [["Pd", "4a", 0, 0, 0]], "relaxed_in": "r²SCAN", "starting_structure": "a measured one from the Crystallography Open Database"}, "values": {"electron_phonon_coupling_lambda": null, "superconducting_temperature_K": null}, "measured": ["The measured resistivity is 10.54 μΩ cm, at 293 K (quoted by Wikipedia).", "The measured Sommerfeld coefficient is 9.45 mJ/K² per mole of formula units (quoted by Jesche et al., arXiv:1204.6355, 2012).", "A measured resistivity includes scattering by defects, and in a magnet by spins.", "A measured coefficient includes the enhancement of the electrons' mass by phonons and by spin fluctuations."], "ground_state": {"method": "r²SCAN", "program": "dft", "energy_above_hull_meV_per_atom": 0, "magnetic_order": "ferromagnetic"}, "notes_on_the_results": {"notes": ["No value is given. The ground state has moments, which a run in PBEsol didn't keep, and this calculation is of the crystal without them.", "The run's numbers follow all the same. They may be far off.", "The DFT code relaxed the crystal again in r²SCAN, where its volume is 0.3% smaller. Linear response gave its harmonic phonons and their coupling to the electrons, on a mesh that stands for a supercell 14 Å wide. The electrons' smearing of 0.4 eV, with which the phonons were calculated, can hide a weak charge-density wave.", "Coupling: λ = 0.38, with 2.40 states per eV per atom at r²SCAN's Fermi level. The phonons that couple have a logarithmic mean of 12.4 meV and a root mean square of 14.7 meV, so λ⟨ω²⟩ = 82 meV². That product goes inversely as the mass of the atoms that move, so it compares the strength of scattering only between crystals of like masses. The highest phonon is 27.8 meV.", "Phonons under 13.7 meV give half of λ. By wavevector, the 30% of the zone that couples most strongly gives half.", "Transition: the isotropic Eliashberg equations give 0.14 K with an assumed repulsion of μ* = 0.13 at the phonons' root mean square energy, 0.38 K with 0.10 and none down to 0.1 K with 0.16. McMillan's formula gives 0.16 K, and Allen and Dynes's 0.17 K.", "The anisotropic equations, which let the gap vary over the Fermi surface as it can in a clean crystal, and follow the density of states away from the Fermi level, give 0.31 K. At a quarter of that temperature, the middle 90% of the states at the Fermi level have gaps of 0.018 to 0.058 meV, a spread of 101% of their mean. With a transition under 1 K, that spread is unsure, and isn't among the values.", "The coupling makes the electrons 1 + λ = 1.38 times as heavy, and with that their heat capacity over the temperature is γ = 7.81 mJ/(mol K²) per formula unit. The bands alone give a plasma energy of E = 7.3 eV and a Fermi speed of v = 0.36 × 10⁶ m/s, in the mean over directions. Without defects, the London penetration depth is then ħc√(1 + λ)/E = 32 nm. Mitrović's fit gives a superconducting gap of Δ = 0.0212 meV for the isotropic transition, and so a coherence length of ħv/(πΔ(1 + λ)) = 2560 nm.", "With an eighth of the points on the mesh for the Fermi surface, λ comes out 2% higher, and the transition within 0.1 K. The full mesh's density of states is within 3% of the converged one. The phonons' own mesh wasn't refined. The phonons were calculated directly at none of the wavevectors that would double the primitive cell, so an instability there could be missed.", "The remaining notes are on the crystal's structure and ground state.", "Learned potentials relaxed some other structures of this formula and put them higher, and DFT didn't calculate them, so one may still be lower.", "DFT often gives a metal weak moments that the real one lacks, so this one's may not be real."]}, "run_times": {"this_property": ["r²SCAN single point (1 atom, 8×8×8 k-mesh): 1 s on 4 vCPUs (Intel Xeon 6975P-C).", "r²SCAN relaxation, 2 runs (1 atom, 4 steps): 4 s (18×18×18 k-mesh) and 7 s (24×24×24 k-mesh) on 4 vCPUs (Intel Xeon).", "r²SCAN DFPT electron–phonon coupling with its ground state, Boltzmann resistivity and Eliashberg equations (1 atom, 15×15×15 k-mesh, 5×5×5 q-mesh, 42×42×42 fine k- and q-mesh): 25 min on 16 vCPUs (Intel Xeon).", "Together these used 6.6 vCPU-hours."]}}